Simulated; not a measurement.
{"formula": "Rb3Sc2CrS6", "space_group": "C2/m", "property": "orbital make-up of the electronic states", "method": {"name": "r²SCAN, with Löwdin's projections of the states", "program": "our DFT code", "known_error": "In our tests on 61 crystals, our DFT code and VASP agreed within 0.05 eV on a centre and 1 point on a share nine times in ten, but another choice of orbitals often changes a share by 10 to 60% of itself, and typically moves a centre by 0.1 eV, or by 0.3 for an early metal's d and 0.7 for a metal's p."}, "notes": ["Our DFT code projects the states on free atoms' orbitals, made orthogonal by Löwdin's method, and our own script averages over energy, so counts and shares are approximate.", "A shell's centre is the mean energy of the middle 80% of its filled states, over all its element's atoms, and its marks are the means around their 10% and 90% points. Its count includes its share of the bonds, so a formally empty shell has one too.", "Energies are from the valence-band top, and states are counted down to −17 eV. A shell may have gaps between its marks, so its centre is a mean and needn't be a level. Weight in a distant band can pull a mark far out, and the centre too.", "The shares of the highest filled and the lowest empty state are means over any states that are degenerate with them. Those within 0.3 eV can differ, since a flatter band nearby can outweigh that state.", "The rest of the states lies in shells that aren't named, such as most elements' outer s, or in no orbital, as between the atoms. Most metals' empty p shells aren't projected on, so their neighbours' counts and shares take in part of that weight.", "The d shell of Sc is wide enough to take in part of the neighbours' states, so its weight in the filled states can be too high.", "These states are calculated without spin–orbit coupling, which would split Rb 4p.", "The remaining notes are on the crystal's structure and ground state.", "r²SCAN can choose the wrong magnetic order, or give one to a crystal that really has none."], "caution": "The crystal's structure or ground state is in some doubt; see the notes after the results.", "structure": {"cell": {"a": 6.559, "b": 11.363, "c": 7.861, "beta": 106.19}, "sites": [["Rb", "2a", 0, 0, 0], ["Rb", "4g", 0, 0.33, 0], ["Sc", "4h", 0, 0.1664, 0.5], ["Cr", "2d", 0, 0.5, 0.5], ["S", "4i", 0.2404, 0, 0.6803], ["S", "8j", 0.2196, 0.3401, 0.6788]], "relaxed_in": "r²SCAN", "starting_structure": "a calculated one from the Alexandria database"}, "values": {"filled_shells": {"Rb 4p": {"electrons_per_atom": 6.0, "centre_eV": -10.91, "lower_mark_eV": -11.8, "upper_mark_eV": -10.5}, "Sc 3d": {"electrons_per_atom": 1.6, "centre_eV": null, "lower_mark_eV": null, "upper_mark_eV": -1.1}, "Cr 3d": {"electrons_per_atom": 4.6, "centre_eV": -1.67, "lower_mark_eV": -3.9, "upper_mark_eV": -0.4}, "S 3p": {"electrons_per_atom": 5.0, "centre_eV": -1.93, "lower_mark_eV": -3.3, "upper_mark_eV": -0.6}}, "shares_within_0.3_eV_of_the_valence_band_top_percent": {"S 3p": 75, "Cr 3d": 20, "Sc 3d": 2, "the rest": 2}, "shares_within_0.3_eV_of_the_conduction_band_bottom_percent": {"Cr 3d": 45, "S 3p": 27, "Sc 3d": 19, "the rest": 9}, "shares_of_the_highest_filled_state_percent": {"S 3p": 98, "the rest": 1}, "shares_of_the_lowest_empty_state_percent": {"Cr 3d": 43, "Sc 3d": 24, "S 3p": 22, "the rest": 11}, "other_spins_edge_below_the_valence_band_top_eV": 0.03, "other_spins_edge_above_the_conduction_band_bottom_eV": 0.1, "top_and_bottom_have_opposite_spins": false}, "ground_state": {"method": "r²SCAN", "program": "our DFT code", "energy_above_hull_meV_per_atom": 20, "magnetic_order": "ferromagnetic", "kind_of_order_is_decided_in_this_method": false}, "notes_on_the_results": {"notes": ["Part of Sc 3d lies far down, among the s bands, which pull its lower mark down to −9.0 eV, and can pull its centre too, which comes out at −2.45 eV, so neither is given as a value.", "The highest energy at which Rb 4p holds most of the states is −10.17 eV, and the next band begins 6.10 eV above that.", "The remaining notes are on the crystal's structure and ground state.", "The magnetic order is undecided, since the lowest states are too close to rank with confidence.", "The gap depends on the order: in r²SCAN and on the same k-points, another state, with opposed spins and no net moment, has a gap that is 0.06 eV wider.", "Without a U, the gap in r²SCAN of a compound with moments on an open d shell can be several times too narrow."]}, "run_times": {"this_property": ["Our DFT code, r²SCAN single point with density of states (12 atoms, 100 k-points, 800-point k-mesh for the density of states, spin-polarised): 98 s on 16 vCPUs (Intel Xeon)."]}}